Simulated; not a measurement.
{"formula": "Mn3Pt4Al", "space_group": "I4/mmm", "property": "magnetocrystalline anisotropy and orbital moments", "method": {"name": "r²SCAN with spin–orbit coupling, in the projected form, by second variation, summed by tetrahedra", "program": "dft", "known_error": "On 20 ferromagnetic metals in our tests, given their measured structures and orders, it had the measured easy direction for 16 and the anisotropy constant within a factor of two for 10, but another order can reverse its sign. r²SCAN has no unique form for spins that can tilt. On 60 random magnets with small cells, in the DFT code but with smearing, older PAW data and coarser k-meshes, the spin–orbit part in its multicollinear form, which we trust less, differed from the projected form's by a median of 21%, and had the other sign for 6. In the projected form, second variation came within 10% of self-consistent runs for 56 of the 58 of those that had both."}, "notes": ["With so heavy an element, second variation can be a third off a self-consistent result.", "The anisotropy is for 0 K, and includes the dipolar energy. We haven't tested the orbital moments against measurements.", "The remaining notes are on the crystal's structure and ground state.", "r²SCAN can give a metal moments that are too large, or that the real one lacks, and can choose the wrong order.", "r²SCAN's large moments on Mn made several metals' volumes over 5% too large in our tests."], "caution": "The crystal's structure or ground state is in some doubt; see the notes after the results.", "structure": {"cell": {"a": 4.058, "c": 14.263}, "sites": [["Mn", "2a", 0, 0, 0], ["Mn", "4e", 0, 0, 0.2494], ["Pt", "8g", 0, 0.5, 0.121], ["Al", "2b", 0, 0, 0.5]], "relaxed_in": "r²SCAN", "starting_structure": "a calculated one from the Alexandria database"}, "values": {"anisotropy_constant_MJ_per_m3": 4.76, "anisotropy_energy_meV_per_magnetic_atom": 1.2, "easy_axis": "[110]", "hard_axis": "[1 −1 0]", "direction_is_clear_of_the_k_point_error": true, "orbital_moments_μB": {"spins along [110]": {"Mn1": 0.027, "Mn2": 0.023}, "spins along c": {"Mn1": 0.038, "Mn2": 0.026}}}, "ground_state": {"method": "r²SCAN", "program": "dft", "energy_above_hull_meV_per_atom": 16, "magnetic_order": "antiferromagnetic"}, "notes_on_the_results": {"notes": ["In the calculated order, spins are opposed in half of the Mn2–Mn2 pairs at 2.87 Å and in none of the Mn1–Mn2 pairs at 3.56 Å. An element's sites are numbered as they come in the structure. The real crystal's pattern can be another.", "Spin–orbit coupling is added to the collinear state by second variation. In r²SCAN the spin moments within atomic spheres are Mn1 ±3.96, Mn2 ±4.09 μB.", "The easiest direction is [110]. Spins along c cost 1.16 meV per magnetic atom more, and along [1 −1 0], the hardest, 3.20. The barrier between the first two is K = 4.76 MJ/m³, to within about 0.11 from the k-points and how they are summed. The order has less symmetry than the crystal, and this is for the domain whose spins are reversed by the shortest step along [1 −1 1] and kept by that along [111].", "In meV per magnetic atom, the energy along c less that along [110] is made of +1.12 from spin–orbit coupling in second variation with smearing, +0.02 from removing the smearing and +0.03 from the dipolar fields between the atoms (without a sample's shape). Half the change in each element's spin–orbit energy is Mn +0.19, Pt +0.81, Al +0.00. That splits what two elements cause together equally between them, and would add up to the first part if second order were exact.", "Orbital moments are means over a site's atoms, projected on orthogonalised (Löwdin) atomic orbitals, in second variation, and positive where parallel to the atom's spin.", "The dipolar part is summed over the spin density of the run without spin–orbit coupling. It leaves out each atom's field on itself, taking an atom to be all the points that lie nearest to it.", "In its projected form, r²SCAN sees the spin density only along the direction that is being tested, so a tilt of the spins away from that direction has no exchange field.", "The finest k-mesh has 1,536 points. The directions' energies are summed on it by tetrahedra, which have no smearing but converge more slowly with the k-mesh. The density, the spin and orbital moments and the elements' shares have a Gaussian smearing of 0.1 eV. The PAW data and the cutoff, of 627 eV, are the defaults of the DFT code.", "The remaining notes are on the crystal's structure and ground state.", "In its magnetic order, a distortion strains the crystal by up to 0.4%, which is averaged out in the structure that is given."]}, "run_times": {"this_property": ["r²SCAN single point (16 atoms, 192 k-points, spin-polarised): 43 s on 8 vCPUs (Intel Xeon).", "NumPy and SciPy, dipolar sum over the spin density: 9 s on 8 vCPUs (Intel Xeon).", "r²SCAN single point with force-theorem magnetic anisotropy, continued from the converged state (16 atoms, 192 k-points, 1,536-point k-mesh for the non-self-consistent bands, spin-polarised): 6.8 min on 8 vCPUs (Intel Xeon).", "Together these used 61 vCPU-minutes."]}}